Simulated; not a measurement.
{"formula": "MgRh4", "space_group": "I4/m", "property": "surface energy and work function", "of": {"face": "(1 1 0)", "termination": "half a plane of Mg, with Rh at 0.89 Å beneath it as cut"}, "method": {"name": "r²SCAN on a slab", "program": "dft", "known_error": "In our r²SCAN tests, work functions were 0.2 eV too low on average and up to 0.7 (37 faces of 16 crystals), and five elements' mean surface energies within 21% of measurement; compounds' are untested."}, "notes": ["The surface stress is rough: in our test on one face of a metal, it went from 0.8 to 1.9 N/m with the mesh and the thickness.", "The cut leaves half of one plane on each side, and a face that ends in a whole plane can have very different values.", "The cut breaks 36.5 Mg–Rh (2.70 to 2.74 Å) and 24.3 Rh–Rh (2.73 to 2.77 Å) bonds per nm², for the two new faces together.", "The slab is bare and stoichiometric. A learned potential (PET-OMat) chose its cut and starting positions, from which r²SCAN relaxed it. A reconstruction may have been missed, and no other thickness was tried."], "structure": {"cell": {"a": 6.07, "c": 3.832}, "sites": [["Mg", "2a", 0, 0, 0], ["Rh", "8h", 0.1933, 0.4003, 0]], "relaxed_in": "r²SCAN", "starting_structure": "a calculated one from the Alexandria database", "slab": {"atoms": 40, "thickness_A": 17.2, "surface_cell": {"a": 3.83, "b": 8.58, "gamma": 90.0}}}, "values": {"surface_energy_J_per_m2": 2.22, "work_function_eV": 3.74, "tensile_surface_stress_averaged_over_directions_N_per_m": 2.0, "outer_atoms_move_out_from_slab_middle_A": {"Mg": -0.06}}, "ground_state": {"method": "r²SCAN", "program": "dft", "energy_above_hull_meV_per_atom": 50, "magnetic_order": "none"}, "notes_on_the_results": {"notes": ["Another cut of this face gives 2.21 J/m², as the mean of its two sides."]}, "run_times": {"this_property": ["The learned potential PET-OMat, first guess at the structure, which DFT may not use (5 atoms): 7 s on 4 vCPUs (Intel Xeon).", "The learned potential PET-OMat, screening and relaxations of candidate slabs, 3 runs (at most 112 atoms): from 20 s (1 face) to 78 s (15 faces) on 16 vCPUs (Intel Xeon), summing to 2.0 min.", "r²SCAN relaxation in a fixed cell, 5 runs (cell with vacuum): from 33 s (30 atoms, 48 k-points, 5 steps) to 2.0 min (50 atoms, 32 k-points, 6 steps) on 16 vCPUs, summing to 5.1 min.", "r²SCAN single point, 8 runs: from 35 s (5 atoms, 3,600 k-points) to 2.4 min (50 atoms, 72 k-points, cell with vacuum) on 16 vCPUs (Intel Xeon), summing to 10 min.", "r²SCAN single point, 2 runs (5 atoms, 2,880 k-points): 49 to 50 s each on 4 vCPUs (Intel Xeon).", "Together these used 4.7 vCPU-hours.", "These runs were for 5 cuts of its faces together."]}}